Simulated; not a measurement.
{"formula": "CuFe3(PO4)4", "space_group": "Pm", "property": "relaxed structure and formation energy", "method": {"name": "r²SCAN+U (U = 2.5 eV on Fe)", "program": "dft", "known_error": "On oxides and halides with a U in our tests, it missed measured formation enthalpies by 0.03 eV per atom and volumes by 1% on average. Its competing phases and elements may have used any of our builds. Put on one zero, their energies agreed within 0.13 meV per atom in nine of ten, but about one magnetic run in fifty ended in another state."}, "notes": ["A learned potential took the relaxation's first steps, and DFT finished it. No distortion of lower symmetry was looked for, except any that an order of spins or orbitals brings, so the crystal may be unstable against one.", "The hull is built from a list of measured and predicted phases of these elements, in the same method. Most of those were relaxed by a learned potential and then loosely by DFT, which in a few left the potential's cell as it was.", "The energies of the metals with a U, and of O₂, F₂ and Cl₂, each have a shift that is fitted to measured formation enthalpies.", "A label such as Fe1 counts that element's sites, in the structure's order.", "The formation energy is relative to fcc Cu, Fe's fitted energy, black P (measured enthalpies usually start from red P or else from white P, which lies higher) and O₂'s fitted energy.", "r²SCAN binds monovalent Cu in oxides too weakly against divalent Cu and the metal, by about 0.1 eV for each Cu atom in our test against measurement. So it makes Cu₂O unstable against CuO and Cu, though the real one is stable.", "Its gap is called direct or indirect in the zone of the magnetic cell, which is twice as large as the crystal's primitive cell and folds its bands.", "In our tests on oxides, the gap in r²SCAN with a U missed measured ones by 0.5 eV on average, and was about as often too wide as too narrow.", "r²SCAN+U can choose the wrong magnetic order, or give one to a crystal that really has none."], "caution": "Some of these results are doubtful; see the notes after them.", "structure": {"cell": {"a": 4.85, "b": 5.869, "c": 9.883, "beta": 92.54}, "sites": [["Cu", "1a", -0.0053, 0, 0.0025], ["Fe", "1a", 0.3215, 0, 0.5288], ["Fe", "1b", 0.4121, 0.5, 0.0936], ["Fe", "1b", 0.8241, 0.5, 0.5793], ["P", "1a", 0.4637, 0, 0.2045], ["P", "1a", 0.789, 0, 0.7062], ["P", "1b", 0.2559, 0.5, 0.4024], ["P", "1b", 0.9319, 0.5, 0.9061], ["O", "1a", 0.0951, 0, 0.6848], ["O", "1a", 0.1461, 0, 0.1725], ["O", "1a", 0.4927, 0, 0.3591], ["O", "1a", 0.7423, 0, 0.8587], ["O", "1b", 0.1835, 0.5, 0.2526], ["O", "1b", 0.5665, 0.5, 0.4281], ["O", "1b", 0.6283, 0.5, 0.9284], ["O", "1b", 0.9983, 0.5, 0.7576], ["O", "2c", 0.0958, 0.3032, 0.982], ["O", "2c", 0.1169, 0.2975, 0.4783], ["O", "2c", 0.5936, 0.2128, 0.1442], ["O", "2c", 0.632, 0.2015, 0.6338]], "relaxed_in": "r²SCAN+U (U = 2.5 eV on Fe)", "before_relaxation": {"source": "a calculated one from the Alexandria database", "space_group": "Pm", "cell": {"a": 4.931, "b": 5.95, "c": 10.023, "beta": 92.58}, "sites": [["Cu", "1a", 0, 0, 0], ["Fe", "1a", 0.3213, 0, 0.5286], ["Fe", "1b", 0.412, 0.5, 0.0946], ["Fe", "1b", 0.8241, 0.5, 0.5796], ["P", "1a", 0.4593, 0, 0.2045], ["P", "1a", 0.7905, 0, 0.7042], ["P", "1b", 0.2578, 0.5, 0.4037], ["P", "1b", 0.9338, 0.5, 0.9071], ["O", "1a", 0.0938, 0, 0.6813], ["O", "1a", 0.1447, 0, 0.1718], ["O", "1a", 0.4849, 0, 0.3583], ["O", "1a", 0.7476, 0, 0.8559], ["O", "1b", 0.1895, 0.5, 0.2543], ["O", "1b", 0.5657, 0.5, 0.4308], ["O", "1b", 0.6347, 0.5, 0.9334], ["O", "1b", 0.9911, 0.5, 0.7585], ["O", "2c", 0.1012, 0.3046, 0.9807], ["O", "2c", 0.118, 0.2988, 0.4783], ["O", "2c", 0.589, 0.2119, 0.1456], ["O", "2c", 0.6333, 0.2004, 0.6329]]}}, "values": {"formation_energy_eV_per_atom": -2.053, "energy_above_hull_meV_per_atom": 33, "band_gap_eV": 0.43, "gap_is_direct": false, "least_direct_gap_eV": 0.56, "density_g_per_cm3": 3.61, "volume_Å3_per_atom": 11.71, "magnetic_order": "antiferromagnetic", "kind_of_order_is_decided_in_this_method": true, "net_moment_μB_per_formula_unit": 0.0, "dimensions_of_bonding": 3, "is_polar": true, "nearest_neighbours_Å": {"P–O": 1.5, "Cu–O": 1.8, "Fe–O": 1.9}, "neighbours": {"Cu": "4 O (1 at 1.80, 1 at 1.83 and 2 at 1.86 Å) [CuO₄, with angles of 90, 95, 146 and 162°]", "Fe1, Fe2 and Fe3": "6 O at 1.90 to 2.18 Å", "P1, P2, P3 and P4": "4 O at 1.50 to 1.57 Å", "O1, O3, O5, O6, O7, O8 and O11": "1 P at 1.50 to 1.53 Å and 1 Fe at 1.90 to 1.98 Å (P–O–Fe 128 to 149°)", "O2 and O4": "1 P at 1.53 to 1.56 Å and 1 Cu at 1.80 to 1.83 Å (P–O–Cu 123 to 130°)", "O9": "1 P at 1.57 Å, 1 Cu at 1.86 Å (P–O–Cu 129°) and 1 Fe at 2.18 Å", "O10 and O12": "1 P at 1.56 to 1.57 Å and 2 Fe at 2.06 to 2.15 Å"}, "shortest_distances_of_other_pairs_Å": {"Cu–Fe": 3.65, "Fe–Fe": 3.83}, "lowest_mixture_of_other_formulas": [{"formula": "Cu3Fe4(PO4)6", "space_group": "P-1", "share_of_atoms": 0.385, "formation_energy_eV_per_atom": -2.043, "structure_is_from": "OQMD"}, {"formula": "FePO4", "space_group": "P-1", "share_of_atoms": 0.375, "formation_energy_eV_per_atom": -2.197, "structure_is_from": "the Materials Project"}, {"formula": "CuFe2(P2O7)2", "space_group": "P2_1/c", "share_of_atoms": 0.219, "formation_energy_eV_per_atom": -2.172, "structure_is_from": "the Materials Project"}, {"formula": "O2", "share_of_atoms": 0.021}], "energy_above_that_mixture_meV_per_atom": 33}, "notes_on_the_results": {"notes": ["Through its 4 O, Cu shares corners with 2 Fe and 4 P. Through their 6 O, Fe1 and Fe3 each share an edge with 1 P, and corners with 4 Fe (Fe–O–Fe 131 to 133°) and 4 P. Through its 6 O, Fe2 shares an edge with 1 P, and corners with 2 Cu and 4 P. Through its 4 O, each P shares an edge with 0 to 1 Fe, and corners with 0 to 2 Cu and 2 to 4 Fe.", "The FePO₄ in the mixture lies 17 meV per atom below a measured form, which is in space group P3_121 (COD 1518115).", "No other structure of this formula was found to lie lower.", "Occupations of the d shells' natural orbitals, out of 1 for each spin, with U = 2.5 eV on Fe: Fe1, majority 1.00, 0.99 × 4 and minority 0.23, 0.20, 0.11 × 2, 0.09; Fe2, majority 1.00, 0.99 × 4 and minority 0.24, 0.19, 0.12, 0.10, 0.07; Fe3, majority 1.00 × 2, 0.99 × 3 and minority 0.22, 0.20, 0.12, 0.10, 0.08.", "The electrons with a U may settle in several states, and this is the lowest that a search found in this cell."]}, "run_times": {"relaxation_and_ground_state": ["The learned potential PET-OMat, first guess at the structure, which DFT may not use (24 atoms): 14 s on 4 vCPUs (AMD EPYC).", "r²SCAN+U single point, 3 runs (24 atoms, 36 k-points, spin-polarised): 30 to 46 s each on 4 vCPUs (AMD EPYC), summing to 1.9 min.", "r²SCAN+U single point, 33 runs (spin-polarised): from 17 s (24 atoms, 72 k-points, light settings) to 89 s (48 atoms, 84 k-points) on 16 vCPUs (AMD EPYC), summing to 24 min.", "r²SCAN+U search for the lowest filling of the orbitals (24 atoms, 12 k-points, spin-polarised, light settings): 65 s on 4 vCPUs (AMD EPYC).", "r²SCAN+U search for the lowest filling of the orbitals (48 atoms, 9 k-points, spin-polarised, light settings): 31 s on 16 vCPUs (AMD EPYC).", "r²SCAN+U relaxation, 3 runs (spin-polarised, 6 steps): from 37 s (24 atoms, 72 k-points) to 94 s (48 atoms, 40 k-points) on 16 vCPUs (AMD EPYC), summing to 2.9 min.", "r²SCAN+U single point (24 atoms, 72 k-points, light settings): 55 s on 4 vCPUs (AMD EPYC).", "r²SCAN+U single point with band energies, 2 runs (48 atoms, 84 k-points, spin-polarised): 1.7 min (bands at 15 k-points) and 2.3 min (bands at 66 k-points) on 16 vCPUs (AMD EPYC).", "Together these used 8.6 vCPU-hours."]}}